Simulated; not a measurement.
{"formula": "Bi4MgO8", "space_group": "P-1", "property": "spin–orbit splittings at the band edges", "method": {"name": "r²SCAN with spin–orbit coupling", "program": "dft", "known_error": "In our tests on 11 semiconductors with no atom heavier than tellurium, r²SCAN's split-off energies were typically 5% under the measured ones (in Carrier and Wei, arXiv:cond-mat/0403409), while its gaps are usually too narrow, and its spin splittings have had only one test against measurement (Sakano et al., arXiv:1205.3005)."}, "notes": ["The bands, and so the gap, were made self-consistent with spin–orbit coupling, with no atom moved.", "The crystal has an inversion, which with time reversal keeps every level twofold, so no band's spins are split.", "Coordinates of k are in the reciprocal axes of the conventional cell."], "caution": "The crystal's structure or ground state is in some doubt; see the notes after the results.", "values": {"r²SCAN_gap_without_the_coupling_eV": 1.09, "r²SCAN_gap_with_the_coupling_eV": 1.08, "valence_top_at": "near k = (0.19, −0.62, 0.17)", "conduction_bottom_at": "near k = (−0.49, 0.02, 0.17)", "valence_spin_splitting_meV": 0, "valence_spin_splitting_coefficient_α_eV_Å": 0, "conduction_spin_splitting_meV": 0, "conduction_spin_splitting_coefficient_α_eV_Å": 0}, "structure": {"cell": {"a": 6.262, "b": 6.27, "c": 6.454, "alpha": 110.5, "beta": 111.82, "gamma": 104.56}, "sites": [["Bi", "1a", 0, 0, 0], ["Bi", "1f", 0.5, 0, 0.5], ["Bi", "2i", 0.2978, 0.4944, 0.7212], ["Mg", "1c", 0, 0.5, 0], ["O", "2i", 0.0048, 0.6644, 0.7684], ["O", "2i", 0.0466, 0.8475, 0.2528], ["O", "2i", 0.3984, 0.6381, 0.1327], ["O", "2i", 0.4153, 0.1889, 0.2351]], "relaxed_in": "r²SCAN", "starting_structure": "a calculated one from the Materials Project"}, "ground_state": {"method": "r²SCAN", "program": "dft", "energy_above_hull_meV_per_atom": 89, "magnetic_order": "none"}, "notes_on_the_results": {"notes": ["Without the coupling, neither edge is a threefold level that lies clear of the other bands, so no split-off energy is given.", "The remaining notes are on the crystal's structure and ground state.", "Learned potentials relaxed some other structures of this formula and put them higher, and DFT didn't calculate them, so one may still be lower.", "At its size, the gap in r²SCAN is typically 20 to 40% too narrow, by our tests, and can be under half the real one."]}, "run_times": {"this_property": ["r²SCAN+SOC single point with band energies (13 atoms, 4×4×4 k-mesh, with a search for the band edges over many further k-points): 14 s on 16 vCPUs (AMD EPYC)."]}}